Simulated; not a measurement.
{"material": "amorphous NdScO₃ on Si", "family": "amorphous insulators on silicon, germanium and other cubic channels", "design": {"channel": "Si", "host": "Nd", "guest": "Sc", "share": 0.5, "nitrogen": 0}, "what": "one cell of amorphous NdScO₃", "formula": "Nd20Sc20O60", "method": "Quenched from the melt with the learned potential PET-MAD, which also gave the vibrations, and relaxed with its cell in r²SCAN (our DFT code). The gap with vibrations is from one snapshot, so its difference from the gap at rest is noisy. A gap is at Γ. It passes over one filled level for every 20 anions, and up to as many empty ones that are spread over fewer than ten atoms. The optical permittivity is from r²SCAN in VASP.", "check_against_measurements": {"summary": "This method failed its check, against internal photoemission from one group on 12 channels and photoemission from seven groups on silicon. Between channels, a change in the insulator's conduction edge over the channel's valence edge was 0.68 eV off (root mean square), where 0.5 was allowed and predicting no change gives 0.70. A change of insulator was 0.69 eV off for electrons, against 0.64, and 0.87 for holes, against 0.92. Without silica, both were about twice as far off as predicting no change. Against internal photoemission, the conduction edges of insulators other than silica lay 0.5 eV too low on silicon, on average, and 0.5 eV too high on germanium. Barriers for holes were 0.7 eV too high on average, and Al₂O₃'s and HfO₂'s on silicon 0.9 to 2.3 eV too high. Nine of the alloy channels weren't compared, SiGe among them. The channel's gap, which the barrier for electrons subtracts, is unchecked, as are the density, the permittivity and the bonds.", "properties": {}}, "known_limit": "Where our DFT code holds a lanthanide's 4f shell in the core, it uses pslibrary's PAW files with an added f projector. That projector was set by agreement with VASP, so a repeat in VASP isn't wholly independent.", "caveats": ["The learned potential treated Nd as La. DFT has Nd with its 4f shell in the core, so the edges leave out any 4f levels.", "By our own rule, a cell is partly crystallised if its cations' strongest Bragg peak is over half a perfect crystal's. Glassy ones have 0.15 to 0.4 of it, and some lie between.", "The hybrid's gaps of these glasses can miss those of real films by about 2 eV either way. Silica's is 9.9 eV against a measured 8.9 (Afanas'ev and Stesmans, 2000)."], "quench_ps": 14.1, "partly_crystallised": false, "density_g_cm3": 5.521, "optical_permittivity_zz": 4.299, "gap_ev": {"r2scan": 4.005, "hse06": 4.989, "dielectric_dependent_pbe0": 5.58, "dielectric_dependent_pbe0_with_vibrations": 5.237}, "cations": {"Nd": {"anions_around": 7.1, "median_bond_angstrom": 2.464}, "Sc": {"anions_around": 5.45, "median_bond_angstrom": 2.083}}, "largest_force_left_ev_angstrom": 0.045, "structure_from_learned_potential": {"lattice_angstrom": [[11.409, 0.0, 0.0], [0.0, 11.409, 0.0], [0.0, 0.0, 11.409]], "sites_fractional": [["Nd", 0.8393, 0.0968, 0.7338], ["O", 0.1776, 0.7377, 0.2785], ["O", 0.3992, 0.982, 0.8497], ["Sc", 0.9263, 0.5901, 0.9649], ["Nd", 0.2427, 0.113, 0.421], ["Sc", 0.752, 0.2113, 0.2321], ["Sc", 0.1862, 0.5098, 0.0185], ["Nd", 0.4023, 0.784, 0.9173], ["O", 0.4216, 0.1676, 0.0003], ["O", 0.4171, 0.175, 0.537], ["O", 0.3259, 0.2046, 0.763], ["Nd", 0.7682, 0.8905, 0.1502], ["O", 0.88, 0.7791, 0.2838], ["Sc", 0.313, 0.3169, 0.6135], ["O", 0.8034, 0.0889, 0.5227], ["Sc", 0.6271, 0.8257, 0.7026], ["Nd", 0.5129, 0.5881, 0.5813], ["O", 0.8661, 0.3194, 0.3281], ["Nd", 0.5052, 0.323, 0.3928], ["Sc", 0.8096, 0.839, 0.8871], ["O", 0.8849, 0.4408, 0.5161], ["O", 0.5859, 0.4254, 0.0169], ["Sc", 0.1331, 0.9521, 0.7103], ["O", 0.9705, 0.7587, 0.854], ["Sc", 0.2269, 0.2684, 0.1615], ["Nd", 0.9454, 0.9304, 0.4635], ["O", 0.117, 0.0505, 0.8717], ["O", 0.2671, 0.8804, 0.04], ["Sc", 0.9016, 0.7348, 0.6831], ["Nd", 0.4727, 0.0933, 0.1832], ["Nd", 0.1676, 0.6116, 0.7465], ["O", 0.0238, 0.538, 0.3356], ["Sc", 0.2799, 0.0635, 0.954], ["O", 0.274, 0.9762, 0.6016], ["Nd", 0.6221, 0.0123, 0.4775], ["Nd", 0.7811, 0.4382, 0.699], ["O", 0.0644, 0.484, 0.8942], ["Nd", 0.2396, 0.8033, 0.4741], ["O", 0.7086, 0.2275, 0.8406], ["O", 0.0802, 0.2361, 0.2523], ["Nd", 0.5956, 0.0545, 0.9212], ["O", 0.1713, 0.6107, 0.5319], ["O", 0.0235, 0.0599, 0.6158], ["O", 0.17, 0.4405, 0.1805], ["O", 0.4814, 0.7234, 0.7323], ["Sc", 0.1044, 0.8234, 0.9638], ["Sc", 0.5716, 0.5091, 0.176], ["O", 0.9267, 0.2814, 0.7014], ["O", 0.879, 0.2808, 0.0921], ["O", 0.9264, 0.5368, 0.13], ["O", 0.0339, 0.8968, 0.1133], ["O", 0.6305, 0.789, 0.5302], ["Sc", 0.1935, 0.9093, 0.2024], ["O", 0.8256, 0.9977, 0.9543], ["O", 0.799, 0.4748, 0.9043], ["Sc", 0.9962, 0.5774, 0.505], ["Nd", 0.4796, 0.7786, 0.2505], ["O", 0.2231, 0.3207, 0.9856], ["O", 0.3531, 0.9419, 0.3049], ["O", 0.3944, 0.6872, 0.421], ["O", 0.5491, 0.9299, 0.0994], ["O", 0.249, 0.4212, 0.7384], ["O", 0.429, 0.4728, 0.2573], ["O", 0.667, 0.6036, 0.3177], ["O", 0.5553, 0.4712, 0.7599], ["O", 0.0937, 0.6674, 0.043], ["Sc", 0.4023, 0.0639, 0.6876], ["O", 0.7979, 0.7159, 0.0121], ["Nd", 0.2575, 0.5287, 0.354], ["Nd", 0.9643, 0.2499, 0.4952], ["O", 0.8788, 0.7122, 0.5057], ["Nd", 0.1091, 0.2957, 0.8127], ["O", 0.9757, 0.5744, 0.6848], ["Nd", 0.418, 0.3684, 0.8899], ["O", 0.6294, 0.8452, 0.8817], ["O", 0.7414, 0.6694, 0.7396], ["O", 0.1673, 0.2729, 0.5323], ["Sc", 0.9847, 0.3922, 0.2129], ["O", 0.6588, 0.1761, 0.0848], ["O", 0.3453, 0.2313, 0.2873], ["Sc", 0.7331, 0.3196, 0.9879], ["O", 0.5764, 0.0073, 0.6814], ["O", 0.1161, 0.9614, 0.3689], ["O", 0.6486, 0.434, 0.5135], ["O", 0.6584, 0.3735, 0.2592], ["Sc", 0.7601, 0.4562, 0.382], ["O", 0.2091, 0.8068, 0.8159], ["O", 0.6534, 0.8734, 0.3181], ["Nd", 0.9907, 0.1007, 0.096], ["O", 0.6091, 0.1473, 0.3311], ["O", 0.0607, 0.8244, 0.6085], ["Nd", 0.6306, 0.6066, 0.9078], ["O", 0.3817, 0.44, 0.5105], ["O", 0.2112, 0.0881, 0.1232], ["O", 0.5266, 0.6641, 0.0898], ["Sc", 0.739, 0.737, 0.3972], ["O", 0.3229, 0.5667, 0.928], ["O", 0.8517, 0.0586, 0.2376], ["Sc", 0.0117, 0.6761, 0.2146], ["O", 0.8109, 0.8926, 0.7093]]}, "structure_after_r2scan": {"lattice_angstrom": [[11.176, -0.172, -0.249], [-0.172, 11.105, 0.204], [-0.249, 0.204, 11.508]], "sites_fractional": [["Nd", 0.7982, 0.104, 0.7181], ["O", 0.1969, 0.7296, 0.2741], ["O", 0.4067, 0.9854, 0.8467], ["Sc", 0.9306, 0.5855, 0.9661], ["Nd", 0.2309, 0.1183, 0.424], ["Sc", 0.7481, 0.2034, 0.2434], ["Sc", 0.1942, 0.5057, 0.0207], ["Nd", 0.4123, 0.7849, 0.9227], ["O", 0.4253, 0.1685, 0.9966], ["O", 0.414, 0.1852, 0.5365], ["O", 0.3231, 0.2046, 0.7599], ["Nd", 0.7449, 0.8681, 0.1478], ["O", 0.8745, 0.7755, 0.2856], ["Sc", 0.3098, 0.3259, 0.6101], ["O", 0.7986, 0.0829, 0.5169], ["Sc", 0.6285, 0.8274, 0.7082], ["Nd", 0.5181, 0.5914, 0.5869], ["O", 0.8668, 0.316, 0.3349], ["Nd", 0.5006, 0.3295, 0.3931], ["Sc", 0.8231, 0.8472, 0.8995], ["O", 0.887, 0.4477, 0.5181], ["O", 0.5836, 0.4251, 0.0159], ["Sc", 0.141, 0.9581, 0.6969], ["O", 0.9722, 0.7533, 0.8578], ["Sc", 0.2232, 0.2629, 0.1636], ["Nd", 0.9421, 0.9377, 0.4412], ["O", 0.1194, 0.0573, 0.8526], ["O", 0.2778, 0.8784, 0.0427], ["Sc", 0.9013, 0.7433, 0.6843], ["Nd", 0.4679, 0.0905, 0.1847], ["Nd", 0.1701, 0.614, 0.7494], ["O", 0.0258, 0.5433, 0.3406], ["Sc", 0.2826, 0.0623, 0.9473], ["O", 0.2891, 0.9721, 0.5962], ["Nd", 0.6077, 0.0024, 0.4711], ["Nd", 0.7865, 0.4474, 0.6962], ["O", 0.0654, 0.4811, 0.8951], ["Nd", 0.2461, 0.8073, 0.471], ["O", 0.6989, 0.2225, 0.8467], ["O", 0.0807, 0.218, 0.2604], ["Nd", 0.5952, 0.052, 0.9349], ["O", 0.1765, 0.6176, 0.5387], ["O", 0.0603, 0.0722, 0.5639], ["O", 0.1669, 0.4351, 0.1846], ["O", 0.4827, 0.7207, 0.7398], ["Sc", 0.1141, 0.8179, 0.9631], ["Sc", 0.5692, 0.5116, 0.1716], ["O", 0.9237, 0.2729, 0.7024], ["O", 0.8803, 0.2754, 0.1], ["O", 0.9225, 0.5336, 0.1336], ["O", 0.0357, 0.8786, 0.1114], ["O", 0.6298, 0.7931, 0.5365], ["Sc", 0.1997, 0.9078, 0.2005], ["O", 0.8193, 0.9971, 0.9848], ["O", 0.7977, 0.4718, 0.9013], ["Sc", 0.9971, 0.5915, 0.5067], ["Nd", 0.4588, 0.7641, 0.2469], ["O", 0.2272, 0.3201, 0.9888], ["O", 0.361, 0.942, 0.3081], ["O", 0.4005, 0.6909, 0.4286], ["O", 0.5373, 0.9255, 0.0944], ["O", 0.2428, 0.421, 0.7354], ["O", 0.424, 0.4933, 0.2575], ["O", 0.6649, 0.6051, 0.3111], ["O", 0.5505, 0.4646, 0.7584], ["O", 0.1001, 0.6591, 0.0457], ["Sc", 0.4119, 0.0718, 0.6861], ["O", 0.8014, 0.7108, 0.0139], ["Nd", 0.2501, 0.5276, 0.363], ["Nd", 0.9692, 0.2565, 0.5041], ["O", 0.8748, 0.7262, 0.5076], ["Nd", 0.1082, 0.2911, 0.8189], ["O", 0.9719, 0.5784, 0.6856], ["Nd", 0.4158, 0.3667, 0.887], ["O", 0.6368, 0.8426, 0.8861], ["O", 0.7357, 0.6635, 0.7284], ["O", 0.1717, 0.3036, 0.4997], ["Sc", 0.986, 0.3871, 0.2183], ["O", 0.6544, 0.1724, 0.0946], ["O", 0.3475, 0.2277, 0.2852], ["Sc", 0.7314, 0.3175, 0.9915], ["O", 0.5909, 0.0179, 0.678], ["O", 0.1199, 0.9497, 0.3558], ["O", 0.6511, 0.442, 0.5148], ["O", 0.6545, 0.3719, 0.2616], ["Sc", 0.7622, 0.4577, 0.3813], ["O", 0.2141, 0.8095, 0.8174], ["O", 0.6345, 0.8691, 0.3164], ["Nd", 0.9799, 0.0866, 0.116], ["O", 0.5987, 0.149, 0.3343], ["O", 0.0609, 0.8269, 0.6087], ["Nd", 0.6322, 0.6031, 0.9018], ["O", 0.3877, 0.447, 0.5094], ["O", 0.2064, 0.0846, 0.1137], ["O", 0.5339, 0.6712, 0.0819], ["Sc", 0.7294, 0.7385, 0.3994], ["O", 0.3277, 0.5697, 0.9249], ["O", 0.8461, 0.0403, 0.2543], ["Sc", 0.0104, 0.6809, 0.2099], ["O", 0.8179, 0.9006, 0.7261]]}, "run_times": ["r²SCAN and HSE06 on the channel's crystal in our DFT code (8 atoms): 26 s on 16 vCPUs (Intel Xeon).", "melt, quench and vibrations of the glass with PET-MAD, 6 runs (100 atoms): 2,525 to 7,124 s each on 4 vCPUs (AMD EPYC).", "r²SCAN relaxation of the glass in our DFT code, 6 runs (100 atoms): 123 to 867 s each on 16 vCPUs (AMD EPYC, Intel Xeon).", "levels of the glass in our DFT code, once with HSE06 and twice with dielectric-dependent PBE0, 6 runs (100 atoms): 252 to 1,923 s each on 16 vCPUs (AMD EPYC).", "melt and quench of the insulator on the channel with PET-MAD, 10 runs (214 atoms): 1,047 to 3,923 s each on 16 vCPUs (AMD EPYC).", "r²SCAN relaxation of the stack in our DFT code, 10 runs (214 atoms): 173 to 305 s each on 16 vCPUs (AMD EPYC, Intel Xeon)."]}